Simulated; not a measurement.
{"material": "amorphous Tb₂Zr₂O₇ on GaN", "family": "amorphous insulators on GaN and silicon carbide", "design": {"channel": "GaN", "host": "Zr", "guest": "Tb", "share": 0.5, "nitrogen": 0}, "what": "one periodic stack of partly crystallised Tb₂Zr₂O₇ and GaN(0001), with two interfaces", "formula": "Ga120Tb18Zr18H18N120O72", "method": "Quenched from the melt with the learned potential PET-MAD, and partly relaxed in r²SCAN (our DFT code) with the channel's inner planes held. The barriers use this stack's line-up, HSE06 edges for the channel, and dielectric-dependent PBE0 edges for the vibrating glass. The channel is two mirrored halves, whose backs are capped with hydrogen and face each other across a gap.", "check_against_measurements": {"summary": "Barriers for holes were compared with 18 photoemission values from three groups, mostly of simple oxides on GaN. A change of insulator within one group's values was 0.63 eV off, against 1.03 eV for predicting no change, but among the metal oxides alone it was hardly better than predicting no change. Barriers for electrons failed the same check (1.6 eV off, no better than no change), and oxynitrides, the interface's own dipole and the other properties are unchecked.", "properties": {"barrier for holes": {"bar": "missed, with an error in a change of 0.63 eV, where 0.5 was allowed and predicting no change gives 1.03", "least_change_taken_as_resolved": "0.65 eV"}}, "failed": {"barrier for electrons": "an error in a change of 1.63 eV, against a bar of 0.50 and 1.60 for predicting no change"}}, "known_limit": "Against 12 measured cases on GaN and SiC, ten of this method's conduction edges were within about 0.8 eV, as often high as low. MgO's was about 3 eV too low, and that of an oxide of Al and Ti 1.5 eV too high. So a change in the barrier for electrons between insulators was no better than predicting none. Where our DFT code holds a lanthanide's 4f shell in the core, it uses pslibrary's PAW files with an added f projector. That projector was set by agreement with VASP, so a repeat in VASP isn't wholly independent.", "caveats": ["The learned potential treated Tb as Y. DFT has Tb with its 4f shell in the core, so the edges leave out any 4f levels.", "By our own rule, a cell is partly crystallised if its cations' strongest Bragg peak is over half a perfect crystal's. Glassy ones have 0.15 to 0.4 of it, and some lie between.", "The hybrid's gaps of these glasses can miss those of real films by about 2 eV either way. Silica's is 9.9 eV against a measured 8.9 (Afanas'ev and Stesmans, 2000), and MgO's barriers on GaN are 2.3 eV for holes and 0.1 for electrons, against a measured 1.2 and 2.8 (Supardan and colleagues, 2019)."], "against_photoemission": "This very pair wasn't compared. In the check's ZrO₂ on GaN, the insulator's conduction edge over the channel's valence edge is 0.32 eV below one group's measured value, and the barrier for holes is 0.75 eV above one group's measured value. This design may miss by another amount.", "quench_ps": 13.8, "partly_crystallised": true, "strongest_bragg_peak_of_the_cations": 0.583, "barriers_ev": {"electrons": 1.252, "holes": 1.325}, "r2scan_gap_at_one_k_point_ev": 2.245, "largest_force_left_ev_angstrom": 0.073, "structure_from_learned_potential": {"lattice_angstrom": [[9.567, 5.524, 0.0], [-9.567, 5.524, 0.0], [0.0, 0.0, 45.013]], "sites_fractional": [["Ga", 0.0037, 0.4995, 0.626], ["Ga", 0.1695, 0.832, 0.6238], ["Ga", 0.9985, 0.994, 0.6244], ["Ga", 0.168, 0.3358, 0.6237], ["Ga", 0.3381, 0.6676, 0.6213], ["Ga", 0.3385, 0.166, 0.6247], ["Ga", 0.4976, 0.4964, 0.623], ["Ga", 0.6646, 0.8229, 0.6239], ["Ga", 0.5051, 0.0004, 0.623], ["Ga", 0.6749, 0.332, 0.623], ["Ga", 0.835, 0.662, 0.6241], ["Ga", 0.8337, 0.1612, 0.6204], ["N", 0.1675, 0.6648, 0.6097], ["N", 0.3349, 0.9986, 0.6095], ["N", 0.1673, 0.1643, 0.6109], ["N", 0.3338, 0.4988, 0.6081], ["N", 0.5053, 0.8342, 0.6085], ["N", 0.5048, 0.3318, 0.61], ["N", 0.668, 0.6598, 0.6088], ["N", 0.833, 0.9922, 0.6092], ["N", 0.6682, 0.1642, 0.6078], ["N", 0.839, 0.4995, 0.6094], ["N", 0.002, 0.8303, 0.6101], ["N", 0.001, 0.3327, 0.6091], ["Ga", 0.1659, 0.666, 0.566], ["Ga", 0.3334, 0.9999, 0.566], ["Ga", 0.1667, 0.1663, 0.5666], ["Ga", 0.3334, 0.4996, 0.5652], ["Ga", 0.5013, 0.834, 0.5655], ["Ga", 0.5007, 0.3331, 0.5662], ["Ga", 0.667, 0.6658, 0.5658], ["Ga", 0.8332, 0.9982, 0.5657], ["Ga", 0.6664, 0.1663, 0.565], ["Ga", 0.8345, 0.5002, 0.5661], ["Ga", 0.0001, 0.8329, 0.5662], ["Ga", 0.0007, 0.3343, 0.5658], ["N", 0.0, 0.5, 0.5514], ["N", 0.1667, 0.8333, 0.5514], ["N", 0.0, 0.0, 0.5514], ["N", 0.1667, 0.3333, 0.5514], ["N", 0.3333, 0.6667, 0.5514], ["N", 0.3333, 0.1667, 0.5514], ["N", 0.5, 0.5, 0.5514], ["N", 0.6667, 0.8333, 0.5514], ["N", 0.5, 0.0, 0.5514], ["N", 0.6667, 0.3333, 0.5514], ["N", 0.8333, 0.6667, 0.5514], ["N", 0.8333, 0.1667, 0.5514], ["Ga", 0.0, 0.5, 0.5079], ["Ga", 0.1667, 0.8333, 0.5079], ["Ga", 0.0, 0.0, 0.5079], ["Ga", 0.1667, 0.3333, 0.5079], ["Ga", 0.3333, 0.6667, 0.5079], ["Ga", 0.3333, 0.1667, 0.5079], ["Ga", 0.5, 0.5, 0.5079], ["Ga", 0.6667, 0.8333, 0.5079], ["Ga", 0.5, 0.0, 0.5079], ["Ga", 0.6667, 0.3333, 0.5079], ["Ga", 0.8333, 0.6667, 0.5079], ["Ga", 0.8333, 0.1667, 0.5079], ["N", 0.1667, 0.6667, 0.4937], ["N", 0.3333, 1.0, 0.4937], ["N", 0.1667, 0.1667, 0.4937], ["N", 0.3333, 0.5, 0.4937], ["N", 0.5, 0.8333, 0.4937], ["N", 0.5, 0.3333, 0.4937], ["N", 0.6667, 0.6667, 0.4937], ["N", 0.8333, 1.0, 0.4937], ["N", 0.6667, 0.1667, 0.4937], ["N", 0.8333, 0.5, 0.4937], ["N", 0.0, 0.8333, 0.4937], ["N", 1.0, 0.3333, 0.4937], ["Ga", 0.1667, 0.6667, 0.4502], ["Ga", 0.3333, 1.0, 0.4502], ["Ga", 0.1667, 0.1667, 0.4502], ["Ga", 0.3333, 0.5, 0.4502], ["Ga", 0.5, 0.8333, 0.4502], ["Ga", 0.5, 0.3333, 0.4502], ["Ga", 0.6667, 0.6667, 0.4502], ["Ga", 0.8333, 1.0, 0.4502], ["Ga", 0.6667, 0.1667, 0.4502], ["Ga", 0.8333, 0.5, 0.4502], ["Ga", 0.0, 0.8333, 0.4502], ["Ga", 1.0, 0.3333, 0.4502], ["N", 0.0, 0.5, 0.436], ["N", 0.1667, 0.8333, 0.436], ["N", 0.0, 0.0, 0.436], ["N", 0.1667, 0.3333, 0.436], ["N", 0.3333, 0.6667, 0.436], ["N", 0.3333, 0.1667, 0.436], ["N", 0.5, 0.5, 0.436], ["N", 0.6667, 0.8333, 0.436], ["N", 0.5, 0.0, 0.436], ["N", 0.6667, 0.3333, 0.436], ["N", 0.8333, 0.6667, 0.436], ["N", 0.8333, 0.1667, 0.436], ["Ga", 0.0, 0.5, 0.3925], ["Ga", 0.1667, 0.8333, 0.3925], ["Ga", 0.0, 0.0, 0.3925], ["Ga", 0.1667, 0.3333, 0.3925], ["Ga", 0.3333, 0.6667, 0.3925], ["Ga", 0.3333, 0.1667, 0.3925], ["Ga", 0.5, 0.5, 0.3925], ["Ga", 0.6667, 0.8333, 0.3925], ["Ga", 0.5, 0.0, 0.3925], ["Ga", 0.6667, 0.3333, 0.3925], ["Ga", 0.8333, 0.6667, 0.3925], ["Ga", 0.8333, 0.1667, 0.3925], ["N", 0.1667, 0.6667, 0.3783], ["N", 0.3333, 1.0, 0.3783], ["N", 0.1667, 0.1667, 0.3783], ["N", 0.3333, 0.5, 0.3783], ["N", 0.5, 0.8333, 0.3783], ["N", 0.5, 0.3333, 0.3783], ["N", 0.6667, 0.6667, 0.3783], ["N", 0.8333, 1.0, 0.3783], ["N", 0.6667, 0.1667, 0.3783], ["N", 0.8333, 0.5, 0.3783], ["N", 0.0, 0.8333, 0.3783], ["N", 1.0, 0.3333, 0.3783], ["H", 0.3333, 1.0, 0.3556], ["H", 0.1667, 0.1667, 0.3556], ["H", 0.3333, 0.5, 0.3556], ["H", 0.5, 0.8333, 0.3556], ["H", 0.6667, 0.6667, 0.3556], ["H", 0.6667, 0.1667, 0.3556], ["H", 0.8333, 0.5, 0.3556], ["H", 0.0, 0.8333, 0.3556], ["H", 1.0, 0.3333, 0.3556], ["Ga", 0.0007, 0.5088, 0.9995], ["Ga", 0.1673, 0.8432, 0.0008], ["Ga", 0.9942, 0.0002, 0.9987], ["Ga", 0.1625, 0.3324, 0.9984], ["Ga", 0.3307, 0.6622, 0.0011], ["Ga", 0.336, 0.1722, 0.0006], ["Ga", 0.5015, 0.5044, 0.0008], ["Ga", 0.6597, 0.8324, 0.9995], ["Ga", 0.4951, 0.9967, 0.0018], ["Ga", 0.6676, 0.3406, 0.0025], ["Ga", 0.8366, 0.6737, 0.0009], ["Ga", 0.8287, 0.1643, 0.0007], ["N", 0.1678, 0.6731, 0.0137], ["N", 0.3336, 0.0047, 0.0152], ["N", 0.1633, 0.166, 0.0131], ["N", 0.3303, 0.4961, 0.0145], ["N", 0.4956, 0.8313, 0.0152], ["N", 0.5, 0.338, 0.0154], ["N", 0.668, 0.6715, 0.0144], ["N", 0.8288, 0.9981, 0.0143], ["N", 0.6629, 0.1681, 0.0139], ["N", 0.8354, 0.5057, 0.0151], ["N", 0.9997, 0.8393, 0.015], ["N", 0.9966, 0.337, 0.0131], ["Ga", 0.1669, 0.6676, 0.0574], ["Ga", 0.3332, 0.0006, 0.0581], ["Ga", 0.1658, 0.1664, 0.0569], ["Ga", 0.3328, 0.4989, 0.0576], ["Ga", 0.4999, 0.8328, 0.0581], ["Ga", 0.4996, 0.3339, 0.0582], ["Ga", 0.667, 0.6676, 0.0577], ["Ga", 0.833, 0.9992, 0.0575], ["Ga", 0.6664, 0.1667, 0.0577], ["Ga", 0.8343, 0.5011, 0.0581], ["Ga", 1.0, 0.8346, 0.0579], ["Ga", 0.0001, 0.3342, 0.057], ["N", 0.0, 0.5, 0.0719], ["N", 0.1667, 0.8333, 0.0719], ["N", 0.0, 0.0, 0.0719], ["N", 0.1667, 0.3333, 0.0719], ["N", 0.3333, 0.6667, 0.0719], ["N", 0.3333, 0.1667, 0.0719], ["N", 0.5, 0.5, 0.0719], ["N", 0.6667, 0.8333, 0.0719], ["N", 0.5, 0.0, 0.0719], ["N", 0.6667, 0.3333, 0.0719], ["N", 0.8333, 0.6667, 0.0719], ["N", 0.8333, 0.1667, 0.0719], ["Ga", 0.0, 0.5, 0.1154], ["Ga", 0.1667, 0.8333, 0.1154], ["Ga", 0.0, 0.0, 0.1154], ["Ga", 0.1667, 0.3333, 0.1154], ["Ga", 0.3333, 0.6667, 0.1154], ["Ga", 0.3333, 0.1667, 0.1154], ["Ga", 0.5, 0.5, 0.1154], ["Ga", 0.6667, 0.8333, 0.1154], ["Ga", 0.5, 0.0, 0.1154], ["Ga", 0.6667, 0.3333, 0.1154], ["Ga", 0.8333, 0.6667, 0.1154], ["Ga", 0.8333, 0.1667, 0.1154], ["N", 0.1667, 0.6667, 0.1296], ["N", 0.3333, 1.0, 0.1296], ["N", 0.1667, 0.1667, 0.1296], ["N", 0.3333, 0.5, 0.1296], ["N", 0.5, 0.8333, 0.1296], ["N", 0.5, 0.3333, 0.1296], ["N", 0.6667, 0.6667, 0.1296], ["N", 0.8333, 1.0, 0.1296], ["N", 0.6667, 0.1667, 0.1296], ["N", 0.8333, 0.5, 0.1296], ["N", 0.0, 0.8333, 0.1296], ["N", 1.0, 0.3333, 0.1296], ["Ga", 0.1667, 0.6667, 0.1731], ["Ga", 0.3333, 1.0, 0.1731], ["Ga", 0.1667, 0.1667, 0.1731], ["Ga", 0.3333, 0.5, 0.1731], ["Ga", 0.5, 0.8333, 0.1731], ["Ga", 0.5, 0.3333, 0.1731], ["Ga", 0.6667, 0.6667, 0.1731], ["Ga", 0.8333, 1.0, 0.1731], ["Ga", 0.6667, 0.1667, 0.1731], ["Ga", 0.8333, 0.5, 0.1731], ["Ga", 0.0, 0.8333, 0.1731], ["Ga", 1.0, 0.3333, 0.1731], ["N", 0.0, 0.5, 0.1873], ["N", 0.1667, 0.8333, 0.1873], ["N", 0.0, 0.0, 0.1873], ["N", 0.1667, 0.3333, 0.1873], ["N", 0.3333, 0.6667, 0.1873], ["N", 0.3333, 0.1667, 0.1873], ["N", 0.5, 0.5, 0.1873], ["N", 0.6667, 0.8333, 0.1873], ["N", 0.5, 0.0, 0.1873], ["N", 0.6667, 0.3333, 0.1873], ["N", 0.8333, 0.6667, 0.1873], ["N", 0.8333, 0.1667, 0.1873], ["Ga", 0.0, 0.5, 0.2308], ["Ga", 0.1667, 0.8333, 0.2308], ["Ga", 0.0, 0.0, 0.2308], ["Ga", 0.1667, 0.3333, 0.2308], ["Ga", 0.3333, 0.6667, 0.2308], ["Ga", 0.3333, 0.1667, 0.2308], ["Ga", 0.5, 0.5, 0.2308], ["Ga", 0.6667, 0.8333, 0.2308], ["Ga", 0.5, 0.0, 0.2308], ["Ga", 0.6667, 0.3333, 0.2308], ["Ga", 0.8333, 0.6667, 0.2308], ["Ga", 0.8333, 0.1667, 0.2308], ["N", 0.1667, 0.6667, 0.245], ["N", 0.3333, 1.0, 0.245], ["N", 0.1667, 0.1667, 0.245], ["N", 0.3333, 0.5, 0.245], ["N", 0.5, 0.8333, 0.245], ["N", 0.5, 0.3333, 0.245], ["N", 0.6667, 0.6667, 0.245], ["N", 0.8333, 1.0, 0.245], ["N", 0.6667, 0.1667, 0.245], ["N", 0.8333, 0.5, 0.245], ["N", 0.0, 0.8333, 0.245], ["N", 1.0, 0.3333, 0.245], ["H", 0.3333, 1.0, 0.2677], ["H", 0.1667, 0.1667, 0.2677], ["H", 0.3333, 0.5, 0.2677], ["H", 0.5, 0.8333, 0.2677], ["H", 0.6667, 0.6667, 0.2677], ["H", 0.6667, 0.1667, 0.2677], ["H", 0.8333, 0.5, 0.2677], ["H", 0.0, 0.8333, 0.2677], ["H", 1.0, 0.3333, 0.2677], ["O", 0.6372, 0.8452, 0.9585], ["Tb", 0.7944, 0.972, 0.6911], ["O", 0.1002, 0.7706, 0.7511], ["Zr", 0.0431, 0.7127, 0.9332], ["O", 0.4844, 0.5047, 0.6639], ["O", 0.6548, 0.4244, 0.7907], ["O", 0.248, 0.3167, 0.7878], ["Tb", 0.326, 0.5278, 0.6932], ["O", 0.9752, 0.1162, 0.7804], ["O", 0.7223, 0.7442, 0.8472], ["O", 0.7182, 0.2281, 0.7185], ["O", 0.4464, 0.6821, 0.8427], ["O", 0.7037, 0.3164, 0.6633], ["O", 0.3527, 0.6891, 0.662], ["Tb", 0.5278, 0.2092, 0.6948], ["O", 0.3772, 0.0953, 0.9004], ["O", 0.2358, 0.252, 0.9006], ["O", 0.1293, 0.4412, 0.902], ["Zr", 0.6601, 0.5766, 0.8148], ["O", 0.3972, 0.9441, 0.7775], ["O", 0.1516, 0.3314, 0.9578], ["O", 0.8697, 0.2477, 0.8457], ["O", 0.617, 0.2385, 0.8527], ["Tb", 0.0736, 0.2556, 0.8719], ["O", 0.7639, 0.2, 0.7893], ["O", 0.7715, 0.821, 0.9012], ["Tb", 0.609, 0.0667, 0.7528], ["O", 0.6691, 0.3644, 0.9614], ["O", 0.8065, 0.5638, 0.8421], ["Zr", 0.4305, 0.8089, 0.934], ["O", 0.1766, 0.8289, 0.6665], ["O", 0.266, 0.1387, 0.8429], ["O", 0.1484, 0.9748, 0.7876], ["O", 0.8613, 0.6039, 0.9057], ["O", 0.5235, 0.5875, 0.784], ["O", 0.4696, 0.9758, 0.9606], ["Zr", 0.3452, 0.8397, 0.6859], ["Zr", 0.344, 0.5034, 0.8131], ["Tb", 0.4487, 0.8498, 0.8131], ["O", 0.3488, 0.1758, 0.6658], ["O", 0.5248, 0.5227, 0.96], ["Zr", 0.0803, 0.267, 0.7487], ["O", 0.3566, 0.1829, 0.96], ["Tb", 0.2289, 0.9438, 0.8666], ["O", 0.2999, 0.8175, 0.8483], ["O", 0.6119, 0.432, 0.7118], ["O", 0.0299, 0.8262, 0.8397], ["O", 0.0531, 0.4279, 0.749], ["Tb", 0.484, 0.4101, 0.7505], ["Zr", 0.8162, 0.0779, 0.8115], ["O", 0.0067, 0.5357, 0.9579], ["Zr", 0.6567, 0.6095, 0.6892], ["Tb", 0.5303, 0.168, 0.9362], ["O", 0.8944, 0.1436, 0.9025], ["Tb", 0.171, 0.1732, 0.6871], ["O", 0.2367, 0.7533, 0.9128], ["O", 0.0011, 0.4868, 0.6673], ["O", 0.147, 0.011, 0.7201], ["O", 0.4101, 0.9859, 0.7186], ["Zr", 0.1653, 0.629, 0.7588], ["O", 0.7343, 0.2678, 0.9116], ["O", 0.9843, 0.0841, 0.8371], ["Tb", 0.6685, 0.7757, 0.754], ["O", 0.3025, 0.6435, 0.7898], ["Zr", 0.1417, 0.1263, 0.8093], ["O", 0.9735, 0.0011, 0.9566], ["Zr", 0.8616, 0.3093, 0.686], ["O", 0.1797, 0.3515, 0.6644], ["O", 0.8541, 0.6799, 0.96], ["O", 0.8368, 0.6566, 0.6657], ["O", 0.1883, 0.4365, 0.8422], ["O", 0.6556, 0.9321, 0.7278], ["Tb", 0.2526, 0.6234, 0.8724], ["O", 0.4383, 0.6694, 0.9019], ["O", 0.6079, 0.9541, 0.9052], ["O", 0.2755, 0.6808, 0.72], ["O", 0.3417, 0.6469, 0.9604], ["O", 0.2637, 0.3373, 0.7259], ["Zr", 0.2792, 0.9992, 0.7502], ["O", 0.6527, 0.972, 0.8467], ["Tb", 0.4542, 0.2904, 0.8688], ["Zr", 0.0008, 0.7607, 0.7951], ["O", 0.0602, 0.8713, 0.9008], ["O", 0.5365, 0.435, 0.9061], ["O", 0.9729, 0.1802, 0.7126], ["O", 0.8194, 0.1465, 0.96], ["O", 0.6554, 0.9195, 0.7887], ["Zr", 0.8031, 0.9798, 0.9334], ["O", 0.0059, 0.5835, 0.7954], ["O", 0.5205, 0.6083, 0.7227], ["O", 0.8291, 0.148, 0.6614], ["O", 0.6655, 0.7941, 0.6642], ["O", 0.4727, 0.4509, 0.8365], ["Zr", 0.712, 0.1543, 0.8756], ["O", 0.1521, 0.8716, 0.9604], ["O", 0.8167, 0.7372, 0.7864], ["O", 0.4995, 0.0023, 0.664], ["Tb", 0.0045, 0.8166, 0.6958], ["Zr", 0.8756, 0.7363, 0.8716], ["Tb", 0.3357, 0.4516, 0.9287], ["O", 0.4308, 0.1955, 0.7475], ["Tb", 0.9569, 0.3368, 0.9341], ["O", 0.8084, 0.7874, 0.7161], ["Zr", 0.6087, 0.7998, 0.8733], ["Tb", 0.8029, 0.384, 0.8158], ["O", 0.994, 0.9814, 0.6668], ["Zr", 0.6857, 0.5226, 0.9368], ["Tb", 0.1793, 0.0731, 0.9313]]}, "structure_after_r2scan": {"lattice_angstrom": [[9.567, 5.524, 0.0], [-9.567, 5.524, 0.0], [0.0, 0.0, 45.013]], "sites_fractional": [["Ga", 0.0041, 0.5, 0.6253], ["Ga", 0.17, 0.8317, 0.6235], ["Ga", 0.999, 0.993, 0.6243], ["Ga", 0.1677, 0.3352, 0.6237], ["Ga", 0.3379, 0.667, 0.6211], ["Ga", 0.3391, 0.1658, 0.6242], ["Ga", 0.4977, 0.4965, 0.6228], ["Ga", 0.6647, 0.8229, 0.6236], ["Ga", 0.5049, 0.9997, 0.6226], ["Ga", 0.6745, 0.3316, 0.6226], ["Ga", 0.8344, 0.6614, 0.6237], ["Ga", 0.8345, 0.1617, 0.6203], ["N", 0.1681, 0.6651, 0.6093], ["N", 0.3352, 0.9982, 0.6092], ["N", 0.1675, 0.164, 0.6108], ["N", 0.3337, 0.4983, 0.6081], ["N", 0.5052, 0.8335, 0.6083], ["N", 0.5053, 0.3322, 0.6097], ["N", 0.6679, 0.6597, 0.6085], ["N", 0.8337, 0.9924, 0.6092], ["N", 0.6687, 0.1638, 0.6077], ["N", 0.8389, 0.4992, 0.6091], ["N", 0.0021, 0.8295, 0.6098], ["N", 0.0014, 0.3329, 0.6089], ["Ga", 0.166, 0.6661, 0.5659], ["Ga", 0.3334, 0.9999, 0.5659], ["Ga", 0.1667, 0.1663, 0.5666], ["Ga", 0.3333, 0.4996, 0.5653], ["Ga", 0.5013, 0.8339, 0.5654], ["Ga", 0.5009, 0.3334, 0.5661], ["Ga", 0.667, 0.6657, 0.5657], ["Ga", 0.8333, 0.9983, 0.5658], ["Ga", 0.6664, 0.1663, 0.565], ["Ga", 0.8345, 0.5002, 0.566], ["Ga", 0.0002, 0.8328, 0.5661], ["Ga", 0.0008, 0.3344, 0.5658], ["N", 0.0, 0.5, 0.5514], ["N", 0.1667, 0.8333, 0.5514], ["N", 0.0, 0.0, 0.5514], ["N", 0.1667, 0.3333, 0.5514], ["N", 0.3333, 0.6667, 0.5514], ["N", 0.3333, 0.1667, 0.5514], ["N", 0.5, 0.5, 0.5514], ["N", 0.6667, 0.8333, 0.5514], ["N", 0.5, 0.0, 0.5514], ["N", 0.6667, 0.3333, 0.5514], ["N", 0.8333, 0.6667, 0.5514], ["N", 0.8333, 0.1667, 0.5514], ["Ga", 0.0, 0.5, 0.5079], ["Ga", 0.1667, 0.8333, 0.5079], ["Ga", 0.0, 0.0, 0.5079], ["Ga", 0.1667, 0.3333, 0.5079], ["Ga", 0.3333, 0.6667, 0.5079], ["Ga", 0.3333, 0.1667, 0.5079], ["Ga", 0.5, 0.5, 0.5079], ["Ga", 0.6667, 0.8333, 0.5079], ["Ga", 0.5, 0.0, 0.5079], ["Ga", 0.6667, 0.3333, 0.5079], ["Ga", 0.8333, 0.6667, 0.5079], ["Ga", 0.8333, 0.1667, 0.5079], ["N", 0.1667, 0.6667, 0.4937], ["N", 0.3333, 1.0, 0.4937], ["N", 0.1667, 0.1667, 0.4937], ["N", 0.3333, 0.5, 0.4937], ["N", 0.5, 0.8333, 0.4937], ["N", 0.5, 0.3333, 0.4937], ["N", 0.6667, 0.6667, 0.4937], ["N", 0.8333, 1.0, 0.4937], ["N", 0.6667, 0.1667, 0.4937], ["N", 0.8333, 0.5, 0.4937], ["N", 0.0, 0.8333, 0.4937], ["N", 1.0, 0.3333, 0.4937], ["Ga", 0.1667, 0.6667, 0.4502], ["Ga", 0.3333, 1.0, 0.4502], ["Ga", 0.1667, 0.1667, 0.4502], ["Ga", 0.3333, 0.5, 0.4502], ["Ga", 0.5, 0.8333, 0.4502], ["Ga", 0.5, 0.3333, 0.4502], ["Ga", 0.6667, 0.6667, 0.4502], ["Ga", 0.8333, 1.0, 0.4502], ["Ga", 0.6667, 0.1667, 0.4502], ["Ga", 0.8333, 0.5, 0.4502], ["Ga", 0.0, 0.8333, 0.4502], ["Ga", 1.0, 0.3333, 0.4502], ["N", 0.0, 0.5, 0.436], ["N", 0.1667, 0.8333, 0.436], ["N", 0.0, 0.0, 0.436], ["N", 0.1667, 0.3333, 0.436], ["N", 0.3333, 0.6667, 0.436], ["N", 0.3333, 0.1667, 0.436], ["N", 0.5, 0.5, 0.436], ["N", 0.6667, 0.8333, 0.436], ["N", 0.5, 0.0, 0.436], ["N", 0.6667, 0.3333, 0.436], ["N", 0.8333, 0.6667, 0.436], ["N", 0.8333, 0.1667, 0.436], ["Ga", 0.0, 0.5, 0.3925], ["Ga", 0.1667, 0.8333, 0.3925], ["Ga", 0.0, 0.0, 0.3925], ["Ga", 0.1667, 0.3333, 0.3925], ["Ga", 0.3333, 0.6667, 0.3925], ["Ga", 0.3333, 0.1667, 0.3925], ["Ga", 0.5, 0.5, 0.3925], ["Ga", 0.6667, 0.8333, 0.3925], ["Ga", 0.5, 0.0, 0.3925], ["Ga", 0.6667, 0.3333, 0.3925], ["Ga", 0.8333, 0.6667, 0.3925], ["Ga", 0.8333, 0.1667, 0.3925], ["N", 0.1667, 0.6667, 0.3783], ["N", 0.3333, 1.0, 0.3783], ["N", 0.1667, 0.1667, 0.3783], ["N", 0.3333, 0.5, 0.3783], ["N", 0.5, 0.8333, 0.3783], ["N", 0.5, 0.3333, 0.3783], ["N", 0.6667, 0.6667, 0.3783], ["N", 0.8333, 1.0, 0.3783], ["N", 0.6667, 0.1667, 0.3783], ["N", 0.8333, 0.5, 0.3783], ["N", 0.0, 0.8333, 0.3783], ["N", 1.0, 0.3333, 0.3783], ["H", 0.3333, 1.0, 0.3556], ["H", 0.1667, 0.1667, 0.3556], ["H", 0.3333, 0.5, 0.3556], ["H", 0.5, 0.8333, 0.3556], ["H", 0.6667, 0.6667, 0.3556], ["H", 0.6667, 0.1667, 0.3556], ["H", 0.8333, 0.5, 0.3556], ["H", 0.0, 0.8333, 0.3556], ["H", 1.0, 0.3333, 0.3556], ["Ga", 0.0006, 0.5098, 0.9992], ["Ga", 0.1667, 0.8437, 0.0006], ["Ga", 0.9934, 0.0004, 0.9986], ["Ga", 0.1617, 0.3323, 0.998], ["Ga", 0.33, 0.6626, 0.0006], ["Ga", 0.336, 0.1729, 0.0006], ["Ga", 0.501, 0.5047, 0.0006], ["Ga", 0.6589, 0.8328, 0.9992], ["Ga", 0.4934, 0.9959, 0.0017], ["Ga", 0.6674, 0.3417, 0.0022], ["Ga", 0.8361, 0.6742, 0.0008], ["Ga", 0.8272, 0.1643, 0.0003], ["N", 0.1675, 0.6738, 0.0136], ["N", 0.3329, 0.0051, 0.0152], ["N", 0.1629, 0.1662, 0.013], ["N", 0.3296, 0.4965, 0.0143], ["N", 0.4949, 0.831, 0.015], ["N", 0.5001, 0.3388, 0.0154], ["N", 0.6676, 0.6721, 0.0142], ["N", 0.828, 0.9987, 0.0142], ["N", 0.6615, 0.1683, 0.0137], ["N", 0.8353, 0.5063, 0.0149], ["N", 0.9993, 0.8398, 0.0149], ["N", 0.9959, 0.3373, 0.0127], ["Ga", 0.1669, 0.6678, 0.0573], ["Ga", 0.3331, 0.0007, 0.0581], ["Ga", 0.1657, 0.1664, 0.0569], ["Ga", 0.3326, 0.4989, 0.0575], ["Ga", 0.4997, 0.8327, 0.058], ["Ga", 0.4996, 0.334, 0.0582], ["Ga", 0.667, 0.6677, 0.0575], ["Ga", 0.8328, 0.9992, 0.0574], ["Ga", 0.6661, 0.1668, 0.0576], ["Ga", 0.8343, 0.5013, 0.058], ["Ga", 0.9999, 0.8346, 0.0578], ["Ga", 0.9999, 0.3342, 0.0568], ["N", 0.0, 0.5, 0.0719], ["N", 0.1667, 0.8333, 0.0719], ["N", 0.0, 0.0, 0.0719], ["N", 0.1667, 0.3333, 0.0719], ["N", 0.3333, 0.6667, 0.0719], ["N", 0.3333, 0.1667, 0.0719], ["N", 0.5, 0.5, 0.0719], ["N", 0.6667, 0.8333, 0.0719], ["N", 0.5, 0.0, 0.0719], ["N", 0.6667, 0.3333, 0.0719], ["N", 0.8333, 0.6667, 0.0719], ["N", 0.8333, 0.1667, 0.0719], ["Ga", 0.0, 0.5, 0.1154], ["Ga", 0.1667, 0.8333, 0.1154], ["Ga", 0.0, 0.0, 0.1154], ["Ga", 0.1667, 0.3333, 0.1154], ["Ga", 0.3333, 0.6667, 0.1154], ["Ga", 0.3333, 0.1667, 0.1154], ["Ga", 0.5, 0.5, 0.1154], ["Ga", 0.6667, 0.8333, 0.1154], ["Ga", 0.5, 0.0, 0.1154], ["Ga", 0.6667, 0.3333, 0.1154], ["Ga", 0.8333, 0.6667, 0.1154], ["Ga", 0.8333, 0.1667, 0.1154], ["N", 0.1667, 0.6667, 0.1296], ["N", 0.3333, 1.0, 0.1296], ["N", 0.1667, 0.1667, 0.1296], ["N", 0.3333, 0.5, 0.1296], ["N", 0.5, 0.8333, 0.1296], ["N", 0.5, 0.3333, 0.1296], ["N", 0.6667, 0.6667, 0.1296], ["N", 0.8333, 1.0, 0.1296], ["N", 0.6667, 0.1667, 0.1296], ["N", 0.8333, 0.5, 0.1296], ["N", 0.0, 0.8333, 0.1296], ["N", 1.0, 0.3333, 0.1296], ["Ga", 0.1667, 0.6667, 0.1731], ["Ga", 0.3333, 1.0, 0.1731], ["Ga", 0.1667, 0.1667, 0.1731], ["Ga", 0.3333, 0.5, 0.1731], ["Ga", 0.5, 0.8333, 0.1731], ["Ga", 0.5, 0.3333, 0.1731], ["Ga", 0.6667, 0.6667, 0.1731], ["Ga", 0.8333, 1.0, 0.1731], ["Ga", 0.6667, 0.1667, 0.1731], ["Ga", 0.8333, 0.5, 0.1731], ["Ga", 0.0, 0.8333, 0.1731], ["Ga", 1.0, 0.3333, 0.1731], ["N", 0.0, 0.5, 0.1873], ["N", 0.1667, 0.8333, 0.1873], ["N", 0.0, 0.0, 0.1873], ["N", 0.1667, 0.3333, 0.1873], ["N", 0.3333, 0.6667, 0.1873], ["N", 0.3333, 0.1667, 0.1873], ["N", 0.5, 0.5, 0.1873], ["N", 0.6667, 0.8333, 0.1873], ["N", 0.5, 0.0, 0.1873], ["N", 0.6667, 0.3333, 0.1873], ["N", 0.8333, 0.6667, 0.1873], ["N", 0.8333, 0.1667, 0.1873], ["Ga", 0.0, 0.5, 0.2308], ["Ga", 0.1667, 0.8333, 0.2308], ["Ga", 0.0, 0.0, 0.2308], ["Ga", 0.1667, 0.3333, 0.2308], ["Ga", 0.3333, 0.6667, 0.2308], ["Ga", 0.3333, 0.1667, 0.2308], ["Ga", 0.5, 0.5, 0.2308], ["Ga", 0.6667, 0.8333, 0.2308], ["Ga", 0.5, 0.0, 0.2308], ["Ga", 0.6667, 0.3333, 0.2308], ["Ga", 0.8333, 0.6667, 0.2308], ["Ga", 0.8333, 0.1667, 0.2308], ["N", 0.1667, 0.6667, 0.245], ["N", 0.3333, 1.0, 0.245], ["N", 0.1667, 0.1667, 0.245], ["N", 0.3333, 0.5, 0.245], ["N", 0.5, 0.8333, 0.245], ["N", 0.5, 0.3333, 0.245], ["N", 0.6667, 0.6667, 0.245], ["N", 0.8333, 1.0, 0.245], ["N", 0.6667, 0.1667, 0.245], ["N", 0.8333, 0.5, 0.245], ["N", 0.0, 0.8333, 0.245], ["N", 1.0, 0.3333, 0.245], ["H", 0.3333, 1.0, 0.2677], ["H", 0.1667, 0.1667, 0.2677], ["H", 0.3333, 0.5, 0.2677], ["H", 0.5, 0.8333, 0.2677], ["H", 0.6667, 0.6667, 0.2677], ["H", 0.6667, 0.1667, 0.2677], ["H", 0.8333, 0.5, 0.2677], ["H", 0.0, 0.8333, 0.2677], ["H", 1.0, 0.3333, 0.2677], ["O", 0.6348, 0.842, 0.9582], ["Tb", 0.7971, 0.9729, 0.6911], ["O", 0.0999, 0.7667, 0.751], ["Zr", 0.0414, 0.7132, 0.9332], ["O", 0.4833, 0.5042, 0.6636], ["O", 0.6557, 0.422, 0.7906], ["O", 0.2497, 0.312, 0.7876], ["Tb", 0.3225, 0.5248, 0.6936], ["O", 0.977, 0.1135, 0.7807], ["O", 0.7203, 0.7414, 0.8471], ["O", 0.7212, 0.2269, 0.718], ["O", 0.4442, 0.677, 0.8428], ["O", 0.7037, 0.3158, 0.6628], ["O", 0.3523, 0.6875, 0.6617], ["Tb", 0.5266, 0.2066, 0.6951], ["O", 0.3789, 0.0949, 0.9009], ["O", 0.2392, 0.2526, 0.9], ["O", 0.1273, 0.4378, 0.9017], ["Zr", 0.6613, 0.5741, 0.8148], ["O", 0.4005, 0.9446, 0.7772], ["O", 0.1493, 0.3264, 0.9574], ["O", 0.8692, 0.2439, 0.8457], ["O", 0.6144, 0.2313, 0.8519], ["Tb", 0.0728, 0.2519, 0.8718], ["O", 0.7718, 0.2014, 0.7885], ["O", 0.7681, 0.8186, 0.9014], ["Tb", 0.6127, 0.0661, 0.7529], ["O", 0.6719, 0.3663, 0.961], ["O", 0.8093, 0.5642, 0.8421], ["Zr", 0.4264, 0.8069, 0.9336], ["O", 0.1793, 0.8295, 0.6658], ["O", 0.2659, 0.1343, 0.8432], ["O", 0.1488, 0.9718, 0.7873], ["O", 0.8615, 0.6034, 0.9056], ["O", 0.5256, 0.5875, 0.7843], ["O", 0.4667, 0.9718, 0.9606], ["Zr", 0.3467, 0.8389, 0.6856], ["Zr", 0.344, 0.4991, 0.8128], ["Tb", 0.4499, 0.846, 0.8126], ["O", 0.3515, 0.1752, 0.665], ["O", 0.5238, 0.5218, 0.96], ["Zr", 0.0839, 0.2643, 0.749], ["O", 0.3584, 0.1845, 0.96], ["Tb", 0.2296, 0.9399, 0.8676], ["O", 0.2939, 0.8115, 0.8465], ["O", 0.6126, 0.4322, 0.7111], ["O", 0.029, 0.8268, 0.8399], ["O", 0.0562, 0.4256, 0.7461], ["Tb", 0.4852, 0.409, 0.7505], ["Zr", 0.8185, 0.0769, 0.8117], ["O", 0.0081, 0.5375, 0.9576], ["Zr", 0.6556, 0.6103, 0.6889], ["Tb", 0.5328, 0.1665, 0.9366], ["O", 0.8917, 0.1391, 0.9024], ["Tb", 0.1722, 0.1695, 0.6871], ["O", 0.2353, 0.7554, 0.9116], ["O", 0.001, 0.4901, 0.6665], ["O", 0.1497, 0.0056, 0.7197], ["O", 0.4113, 0.9834, 0.7184], ["Zr", 0.1641, 0.6242, 0.7582], ["O", 0.7353, 0.2678, 0.9107], ["O", 0.9828, 0.0784, 0.8372], ["Tb", 0.6716, 0.7744, 0.7541], ["O", 0.3037, 0.639, 0.7888], ["Zr", 0.1413, 0.1214, 0.8096], ["O", 0.9711, 0.0004, 0.9567], ["Zr", 0.8616, 0.313, 0.6854], ["O", 0.1771, 0.3488, 0.6643], ["O", 0.8536, 0.6813, 0.9598], ["O", 0.8338, 0.6548, 0.665], ["O", 0.1856, 0.4323, 0.8413], ["O", 0.6529, 0.9276, 0.7272], ["Tb", 0.2494, 0.6202, 0.8716], ["O", 0.4346, 0.6674, 0.9017], ["O", 0.6032, 0.9512, 0.905], ["O", 0.274, 0.6793, 0.7195], ["O", 0.3364, 0.645, 0.9599], ["O", 0.2664, 0.3338, 0.7258], ["Zr", 0.2808, 0.9967, 0.7502], ["O", 0.6519, 0.9679, 0.8465], ["Tb", 0.4553, 0.2884, 0.8689], ["Zr", 0.0032, 0.7577, 0.7955], ["O", 0.0575, 0.8715, 0.9011], ["O", 0.5382, 0.4392, 0.9057], ["O", 0.9799, 0.1693, 0.7135], ["O", 0.8131, 0.1438, 0.9597], ["O", 0.6589, 0.9209, 0.7881], ["Zr", 0.8006, 0.9775, 0.9336], ["O", 0.0057, 0.5785, 0.7949], ["O", 0.5202, 0.6076, 0.7225], ["O", 0.8358, 0.1527, 0.6613], ["O", 0.6666, 0.7942, 0.6637], ["O", 0.4726, 0.4465, 0.8358], ["Zr", 0.7103, 0.1503, 0.8753], ["O", 0.1527, 0.8721, 0.9603], ["O", 0.8198, 0.7333, 0.7863], ["O", 0.5008, 0.0006, 0.6635], ["Tb", 0.0048, 0.8099, 0.6962], ["Zr", 0.8746, 0.7365, 0.8717], ["Tb", 0.3356, 0.4513, 0.9285], ["O", 0.4311, 0.1931, 0.7461], ["Tb", 0.9543, 0.3362, 0.934], ["O", 0.8084, 0.7862, 0.7155], ["Zr", 0.6065, 0.7968, 0.8733], ["Tb", 0.8053, 0.3825, 0.8158], ["O", 0.9952, 0.977, 0.6664], ["Zr", 0.6852, 0.5244, 0.9367], ["Tb", 0.1786, 0.075, 0.9315]]}, "definitions": "The barrier for holes is the channel's valence edge less the insulator's, and that for electrons is the insulator's conduction edge less the channel's. By our own rule, the glass's valence edge passes over one filled level for every 20 anions, which in oxides usually puts it 0.2 to 0.7 eV under the highest, and with nitrogen can put it further. Its conduction edge passes over up to as many empty levels that are spread over fewer than ten atoms.", "run_times": ["r²SCAN and HSE06 on the channel's crystal in our DFT code (4 atoms): 11 s on 16 vCPUs (Intel Xeon).", "melt, quench and vibrations of the glass with PET-MAD, 6 runs (99 atoms): 1,735 to 2,112 s each on 4 vCPUs (AMD EPYC).", "r²SCAN relaxation of the glass in our DFT code, 6 runs (99 atoms): 148 to 785 s each on 16 vCPUs (AMD EPYC).", "levels of the glass in our DFT code, once with HSE06 and twice with dielectric-dependent PBE0, 6 runs (99 atoms): 229 to 512 s each on 16 vCPUs (AMD EPYC, Intel Xeon).", "melt and quench of the insulator on the channel with PET-MAD, 10 runs (276 atoms): 884 to 5,832 s each on 16 vCPUs (AMD EPYC, Intel Xeon).", "r²SCAN relaxation of the stack in our DFT code, 10 runs (366 atoms): 311 to 855 s each on 16 vCPUs (AMD EPYC, Intel Xeon)."]}